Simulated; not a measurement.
{"film": "organosilicate glass (SiCOH) with one methyl group to three Si", "guest": "Ge", "charge": "0", "method": "Plane-wave PAW DFT in our DFT code, at Γ, in fixed periodic cells with one added atom of the guest. Many starts were proposed by a learned potential, and r²SCAN found every structure here, with a cutoff of 330 eV, coarse grids and a held total spin. Energies are single points at those structures, with a free spin and the program's search for lower electronic states, in r²SCAN, r²SCAN+rVV10 and PBEsol at 570 eV, and in HSE06 and DD-PBE0 at 510 eV. (The cutoffs are smooth, and the program's warnings quote their upper ends, 10% higher.) Another method may prefer another site, spin or path than r²SCAN's. DD-PBE0 is PBE0 with 1/ε∞ of exact exchange, here 0.48. A full shell with a wide gap was tested for a magnetic state only in r²SCAN. There is no spin–orbit coupling, and no thermal or zero-point term. A cell's highest filled and lowest empty Kohn–Sham levels are given where they lie at the guest, shifted for its images, which can put them outside the gap.", "cells": "The film is modelled by 5 periodic cells, with no surface, which were chosen from 12 for a low energy and a wide gap. Each was built from chosen groups, with no dangling bond, by Wooten, Winer and Weaire's bond switching on our own rough springs, at a chosen 1.72 g/cm³, so its chemistry is assumed, and a deposited film has more defects. The learned potential PET-MAD-S 1.6 then relaxed each, with or without a brief anneal, and kept whichever of 60 or more local disturbances lowered it, and r²SCAN+rVV10 relaxed it to zero stress. This record uses 3 of them.", "check_against_measurements": "This film and charge haven't been checked. In the method's main check, which it missed, singly charged ions' barriers in SiO₂ and As₂Se₃ were about a quarter too low. Six looser comparisons were from 56% too low to 31% too high, and four disputed or doubtful measurements were missed by factors of 2 to 9.", "known_errors": "Cells' barriers scatter by a median 21% of their mean. A missed chain leaves a barrier too high, and a missed site too low. Searched twice as hard from another seed, 11 barriers under 2.8 eV moved by a mean of 7% (37% at worst). Higher ones are usually too high: 11 moved by a mean of 12% (39% at worst), mostly downwards. The RPA, at r²SCAN's structures, differed from 113 full shells' barriers by a mean of 4%, and VASP's r²SCAN from 14 barriers by 1%. In cells four times as large, 9 barriers at charge +1 moved by a mean of 1.4%, and 3 other saddles weren't found again. Real films have rarer and deeper traps, and other defects, than a few small cells do.", "film_alone": {"atoms_in_a_cell": {"Si": 30, "C": 10, "O": 55, "H": 30}, "density_g_per_cm3": 1.79, "r²SCAN_permittivity_at_Γ_as_a_median_of_three_cells": {"static": 3.27, "optical": 2.07}, "gap_at_Γ_eV": {"r²SCAN": 6.36, "r²SCAN+rVV10": 6.22, "PBEsol": 5.68, "HSE06": 7.25, "DD-PBE0": 10.12}}, "definitions": "A cell's barrier is the highest top on the lowest chain of hops found that takes the guest from its lowest site to a site at least 10 Å away, and counts from the lowest site. The search, in r²SCAN, pulled the guest from the low sites in many directions, ran elastic bands between some of them, converged the saddles that mattered, and relaxed to both sides of each. The other methods were run only at the first site and r²SCAN's one or two highest tops, so they can miss their own highest. It's that atom's own barrier, with no field and no other defect. The charge is the whole cell's, and the barrier has no correction for its images. The film's strain energy is that of its atoms as they stand, with the guest taken away, over the untouched film. Its lasting change compares the last site with the first, each emptied and relaxed. Two of the film's atoms count as bonded up to 0.33 Å over their covalent radii's sum, unless both are Si, Ge, B or P and they share two or more N, O or C neighbours. A bond is listed as broken or made only if their distance also changes by over 0.5 Å, and a metal's contacts with metals, Si or Ge aren't listed.", "this_charge's_mean_energy_over_the_stablest_at_mid-gap_eV": {"r²SCAN": 0.0, "HSE06": 0.0}, "mean_barrier_eV": {"r²SCAN": 2.74, "r²SCAN+rVV10": 2.71, "PBEsol": 2.49, "HSE06": 2.77, "DD-PBE0": 3.0}, "methods_spread_percent_of_r²SCAN's": 19, "methods_agree_on_the_cells'_order": true, "rates": {"about": "log₁₀ of the rate a second of such a move, from each method's mean barrier, with an assumed prefactor of 10¹³ a second, no field, and the film and the charge unchanged. An error of 0.2 eV is 1.5 powers of ten at 400 °C.", "100 °C": {"r²SCAN": -24.0, "r²SCAN+rVV10": -23.6, "PBEsol": -20.6, "HSE06": -24.4, "DD-PBE0": -27.5, "r²SCAN's_slowest_and_fastest_cells": [-32.1, -19.9]}, "400 °C": {"r²SCAN": -7.5, "r²SCAN+rVV10": -7.3, "PBEsol": -5.6, "HSE06": -7.7, "DD-PBE0": -9.5, "r²SCAN's_slowest_and_fastest_cells": [-12.0, -5.2]}}, "by_cell": {"cell 1": {"search": "13 paths that a learned potential proposed, 129 pulls (17 of them drawing together atoms of the film that had lost a bond) and 11 bands met 159 sites and 58 converged saddles, in 10,869 force calls, of which the last 3,755 gained little or nothing.", "barrier_eV": {"r²SCAN": 2.43, "r²SCAN+rVV10": 2.41, "PBEsol": 2.26, "HSE06": 2.45, "DD-PBE0": 2.59}, "r²SCAN": {"lowest_site": {"film's_bonds_changed": {"broken": {"C–H": 1}}, "neighbours_Å": "H 1.59, C 2.04, O 2.30", "guest's_Bader_charge_e": 0.86, "cell's_moment_μB": 0, "highest_filled_level": {"over_the_film's_valence_edge_eV": 2.43, "share_on_the_guest": 0.53}, "lowest_empty_level": {"over_the_film's_valence_edge_eV": 5.92, "share_on_the_guest": 0.5}, "film's_strain_energy_eV": 4.94, "atoms_within_3.6_Å_of_the_guest_xyz": "H 1.03 0.75 -0.96; C 1.37 -1.35 0.68; O -0.50 -1.33 -1.81; H 1.82 -0.87 1.55; H 0.83 -2.22 1.04; H -0.14 -1.21 2.76; Si 2.66 -1.83 -0.52; O 2.13 -1.60 -2.05; Si -2.00 -2.02 -1.85; Si 0.77 -1.65 -2.90; O -3.08 -1.18 -0.98"}, "highest_top": {"distance_from_the_lowest_site_Å": 7.5, "film's_bonds_changed_since_then": {"made": {"C–H": 1}}, "neighbours_Å": "H 1.73", "guest's_Bader_charge_e": 0.26, "cell's_moment_μB": 0.0, "guest's_Hirshfeld_moment_μB": 0.04, "highest_filled_level": {"over_the_film's_valence_edge_eV": 4.17, "share_on_the_guest": 0.48}, "lowest_empty_level": {"over_the_film's_valence_edge_eV": 5.63, "share_on_the_guest": 0.47}, "film's_strain_energy_eV": 0.86, "atoms_within_3.6_Å_of_the_guest_xyz": "H -1.15 -0.30 -1.25; H -0.16 -2.01 1.35; C -2.29 0.17 -0.88; O 1.19 2.09 -1.18; H -2.27 1.26 -0.76; C 0.05 -2.96 0.84; H 1.06 -2.93 0.44; H -0.65 -3.09 0.02; O 2.45 -0.24 -2.13; H -2.67 -0.04 -1.89; H -1.36 2.74 1.24; Si 2.20 1.36 -2.28; Si -3.40 -0.59 0.35"}, "hops": [{"top_eV": 2.41, "neighbours_at_the_top_Å": "H 1.70, O 2.35", "next_site_eV": 0.07, "neighbours_there_Å": "H 1.60, C 2.04, O 2.36", "guest_moves_Å": 3.6, "film's_largest_move_Å": 3.7, "lesser_sites_passed": 6}, {"top_eV": 1.44, "neighbours_at_the_top_Å": "H 1.74, H 1.76, C 2.02", "next_site_eV": 0.7, "neighbours_there_Å": "C 2.02, C 2.03", "guest_moves_Å": 2.4, "film's_largest_move_Å": 2.5, "lesser_sites_passed": 1}, {"top_eV": 1.45, "neighbours_at_the_top_Å": "H 1.74, H 1.75, C 2.03", "next_site_eV": 0.33, "neighbours_there_Å": "H 1.59, C 1.99", "guest_moves_Å": 0.7, "film's_largest_move_Å": 4.3, "lesser_sites_passed": 2}, {"top_eV": 0.57, "top_is": "the highest point of a pull or a band, as no saddle converged", "neighbours_at_the_top_Å": "H 1.59, C 1.97", "next_site_eV": 0.23, "neighbours_there_Å": "H 1.57, C 2.02", "guest_moves_Å": 3.1, "film's_largest_move_Å": 3.9}, {"top_eV": 2.43, "neighbours_at_the_top_Å": "H 1.73", "next_site_eV": 1.21, "neighbours_there_Å": "O 2.27", "guest_moves_Å": 1.8, "film's_largest_move_Å": 1.6}, {"top_eV": 1.47, "neighbours_at_the_top_Å": "none (the nearest is H at 2.15)", "next_site_eV": 1.77, "neighbours_there_Å": "none (the nearest is O at 2.48)", "guest_moves_Å": 4.1, "film's_largest_move_Å": 1.0, "lesser_sites_passed": 1}], "film's_bonds_changed_at_the_end": {"made": {"C–H": 1}}, "lasting_change_in_the_film_eV": 0.0}}, "cell 2": {"search": "9 paths that a learned potential proposed, 234 pulls (37 of them drawing together atoms of the film that had lost a bond) and 10 bands met 171 sites and 33 converged saddles, in 13,130 force calls, of which the last 7,061 gained little or nothing.", "barrier_eV": {"r²SCAN": 3.34, "r²SCAN+rVV10": 3.3, "PBEsol": 3.05, "HSE06": 3.4, "DD-PBE0": 3.76}, "r²SCAN": {"lowest_site": {"film's_bonds_changed": {"broken": {"C–H": 2}}, "neighbours_Å": "H 1.53, H 1.53, C 1.96, C 1.97", "guest's_Bader_charge_e": 1.46, "cell's_moment_μB": 0, "highest_filled_level": {"over_the_film's_valence_edge_eV": 0.26, "share_on_the_guest": 0.08}, "film's_strain_energy_eV": 9.55, "atoms_within_3.6_Å_of_the_guest_xyz": "H -0.81 -1.29 0.06; H -0.88 1.17 0.42; C 0.62 0.37 -1.82; C 1.55 -0.11 1.21; H 1.27 -0.46 -2.13; H 1.21 0.19 2.21; H 1.87 -1.15 1.27; H -0.24 0.41 -2.49; H -1.97 0.40 2.24; Si 1.56 1.95 -1.82; Si 2.97 0.95 0.68; O 2.52 1.98 -0.50; H -3.31 0.10 0.22"}, "highest_top": {"distance_from_the_lowest_site_Å": 5.9, "film's_bonds_changed_since_then": {"made": {"C–H": 2}}, "neighbours_Å": "H 1.69, O 2.43", "guest's_Bader_charge_e": 0.28, "cell's_moment_μB": 0, "highest_filled_level": {"over_the_film's_valence_edge_eV": 4.15, "share_on_the_guest": 0.47}, "lowest_empty_level": {"over_the_film's_valence_edge_eV": 5.77, "share_on_the_guest": 0.52}, "film's_strain_energy_eV": 1.24, "atoms_within_3.6_Å_of_the_guest_xyz": "H -0.01 -0.63 1.56; O 2.01 1.25 0.53; C 0.59 -1.87 1.53; H 0.51 -2.54 0.68; H -2.55 -0.36 0.79; H -2.41 -1.84 -0.18; O 0.21 3.12 0.23; H -0.12 -2.22 2.29; H 2.51 -0.72 -1.87; C -3.05 -0.99 0.05; Si 1.42 2.63 1.20; H -3.19 -0.40 -0.86; Si 3.35 0.32 0.20; H -1.73 0.76 3.02"}, "hops": [{"top_eV": 2.48, "neighbours_at_the_top_Å": "H 1.53, H 1.54, C 1.96", "next_site_eV": 1.25, "neighbours_there_Å": "H 1.59, C 1.99", "guest_moves_Å": 1.1, "film's_largest_move_Å": 2.1}, {"top_eV": 3.02, "neighbours_at_the_top_Å": "H 1.58, H 1.74", "next_site_eV": 1.15, "neighbours_there_Å": "H 1.59, C 2.01", "guest_moves_Å": 4.8, "film's_largest_move_Å": 2.8, "lesser_sites_passed": 2}, {"top_eV": 2.76, "neighbours_at_the_top_Å": "H 1.53, H 1.55, C 1.98", "next_site_eV": 0.19, "neighbours_there_Å": "H 1.52, H 1.53, C 1.96, C 1.97", "guest_moves_Å": 2.3, "film's_largest_move_Å": 2.4}, {"top_eV": 2.7, "neighbours_at_the_top_Å": "H 1.56, H 1.73, C 1.98, C 2.00", "next_site_eV": 1.73, "neighbours_there_Å": "C 2.01, C 2.03", "guest_moves_Å": 2.2, "film's_largest_move_Å": 2.3, "lesser_sites_passed": 1}, {"top_eV": 2.63, "neighbours_at_the_top_Å": "H 1.72, H 1.75, C 2.04", "next_site_eV": 1.09, "neighbours_there_Å": "H 1.57, C 2.04", "guest_moves_Å": 1.5, "film's_largest_move_Å": 4.3, "lesser_sites_passed": 1}, {"top_eV": 3.34, "neighbours_at_the_top_Å": "H 1.69, O 2.43", "next_site_eV": 1.47, "neighbours_there_Å": "O 1.79, Si 2.50", "guest_moves_Å": 7.2, "film's_largest_move_Å": 2.5, "lesser_sites_passed": 4}], "film's_bonds_changed_at_the_end": {"broken": {"Si–O": 1}, "made": {"C–H": 2}}, "lasting_change_in_the_film_eV": 0.0}}, "cell 3": {"search": "8 paths that a learned potential proposed, 118 pulls (8 of them drawing together atoms of the film that had lost a bond) and 15 bands met 121 sites and 27 converged saddles, in 8,658 force calls, of which the last 3,663 gained little or nothing.", "barrier_eV": {"r²SCAN": 2.45, "r²SCAN+rVV10": 2.42, "PBEsol": 2.16, "HSE06": 2.47, "DD-PBE0": 2.64}, "r²SCAN": {"lowest_site": {"film's_bonds_changed": {"broken": {"C–H": 1}}, "neighbours_Å": "H 1.58, C 2.04", "guest's_Bader_charge_e": 0.87, "cell's_moment_μB": 0, "highest_filled_level": {"over_the_film's_valence_edge_eV": 2.4, "share_on_the_guest": 0.51}, "lowest_empty_level": {"over_the_film's_valence_edge_eV": 5.86, "share_on_the_guest": 0.52}, "film's_strain_energy_eV": 4.9, "atoms_within_3.6_Å_of_the_guest_xyz": "H 0.01 -0.19 -1.57; C -0.32 2.01 -0.12; H 0.42 2.44 0.55; H -0.08 2.33 -1.13; O -2.46 -0.80 -0.29; H 0.72 0.97 2.52; O 2.76 -0.07 -0.56; O -1.19 -3.00 -0.67; Si -1.95 2.63 0.43; Si -2.41 -2.37 0.15; H 1.17 -2.07 -2.41"}, "highest_top": {"distance_from_the_lowest_site_Å": 1.4, "film's_bonds_changed_since_then": {"made": {"C–H": 1}}, "neighbours_Å": "H 1.71, O 2.41", "guest's_Bader_charge_e": 0.33, "cell's_moment_μB": 0, "highest_filled_level": {"over_the_film's_valence_edge_eV": 4.24, "share_on_the_guest": 0.48}, "lowest_empty_level": {"over_the_film's_valence_edge_eV": 6.12, "share_on_the_guest": 0.47}, "film's_strain_energy_eV": 1.29, "atoms_within_3.6_Å_of_the_guest_xyz": "H 0.99 -1.37 -0.27; C 1.50 -1.08 -1.49; O 2.19 0.99 0.17; H -0.71 2.34 1.18; O -1.85 -2.01 -0.06; Si 2.30 0.57 -1.44; H 0.86 -1.30 -2.34; H -1.22 2.67 -0.46; O -3.18 0.16 0.35; H 2.18 -1.93 -1.34; C -1.10 3.12 0.52; O 2.41 -0.45 2.39; O 1.74 1.76 -2.36; Si -3.08 -1.40 0.80; Si 3.19 0.53 1.39"}, "hops": [{"top_eV": 2.21, "neighbours_at_the_top_Å": "H 1.70", "next_site_eV": 1.86, "neighbours_there_Å": "O 2.16", "guest_moves_Å": 1.1, "film's_largest_move_Å": 2.0}, {"top_eV": 2.45, "neighbours_at_the_top_Å": "H 1.71, O 2.41", "next_site_eV": 0.44, "neighbours_there_Å": "H 1.57, C 2.05, O 2.45", "guest_moves_Å": 0.6, "film's_largest_move_Å": 3.1}, {"top_eV": 0.85, "neighbours_at_the_top_Å": "H 1.57, C 2.05, O 2.33", "next_site_eV": 0.04, "neighbours_there_Å": "H 1.58, C 2.03", "guest_moves_Å": 3.7, "film's_largest_move_Å": 3.0, "lesser_sites_passed": 3}, {"top_eV": 2.31, "neighbours_at_the_top_Å": "H 1.70, O 2.32", "next_site_eV": 1.06, "neighbours_there_Å": "O 2.29", "guest_moves_Å": 1.9, "film's_largest_move_Å": 1.6, "lesser_sites_passed": 1}, {"top_eV": 1.47, "neighbours_at_the_top_Å": "H 2.03", "next_site_eV": 2.02, "neighbours_there_Å": "O 2.34, O 2.36", "guest_moves_Å": 3.9, "film's_largest_move_Å": 0.7, "lesser_sites_passed": 3}], "film's_bonds_changed_at_the_end": {"made": {"C–H": 1}}, "lasting_change_in_the_film_eV": 0.0}}}, "run_times": ["further relaxations at one charge, in r²SCAN at the searches' cutoff, in our DFT code, 3 runs (126 atoms): 1,569 to 2,722 s each on 8 vCPUs (Intel Xeon).", "a stretch of the search for hops, in r²SCAN at the searches' cutoff, in our DFT code, 8 runs (126 atoms): 2 to 8,166 s each on 16 vCPUs (AMD EPYC, AMD EPYC 9755, Intel Xeon).", "searches for saddles and their ends with a learned potential, and not DFT, 6 runs (126 atoms): 284 to 832 s each on one shared H100.", "saddles from proposed paths, in r²SCAN at the searches' cutoff, in our DFT code, 3 runs (126 atoms): 8,048 to 11,238 s each on 8 vCPUs (AMD EPYC, Intel Xeon).", "single points in r²SCAN, with the search for lower states, in our DFT code, 9 runs (125 to 126 atoms): 313 to 2,686 s each on 8 vCPUs (AMD EPYC, AMD EPYC 9755, Intel Xeon).", "single points in r²SCAN, then r²SCAN+rVV10, then PBEsol, with the search for lower states, in our DFT code, 8 runs (126 atoms): 115 to 1,337 s each on 8 vCPUs (AMD EPYC 9755, Intel Xeon).", "single points in HSE06, then DD-PBE0, with the search for lower states, in our DFT code, 8 runs (126 atoms): 30 to 70 s each on one H100.", "relaxations of the film with the guest taken out, in r²SCAN at the searches' cutoff, in our DFT code, 3 runs (125 atoms): 292 to 538 s each on 4 vCPUs (AMD EPYC 9755, Intel Xeon)."]}